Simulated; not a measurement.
{"material": "amorphous Al₃₉Ba₂₅Zr₂₀Si₁₆ oxide", "nominal_atomic_percent": {"Al": 15.26, "Ba": 9.78, "O": 60.86, "Si": 6.26, "Zr": 7.83}, "how_its_cells_were_made": "The learned potential PET-MAD-S 1.6 cooled 6 melts of about 100 atoms (starting temperature 3400 to 4300 K) at 75 to 94 K/ps, with its pressure corrected to DFT's, to 45% of their starting temperature, and then to 300 K in a few ps. VASP, in r²SCAN+rVV10 without spin, then relaxed each glass's atoms and volume at 0 K. Springs kept the hot anions from pairing. So fast a quench leaves more disorder than a real glass has, and the composition may really crystallise or unmix.", "cell": "Number 1 of 6. One cell's values scatter about the glass's.", "atoms_in_the_cell": {"Al": 16, "Ba": 10, "O": 62, "Si": 6, "Zr": 8}, "structure": {"method": "A learned potential's quench, last relaxed in r²SCAN+rVV10 by our DFT code.", "cubic_cell_side_angstrom": 11.362, "positions_angstrom": {"Al": [[2.96, 9.41, 5.16], [4.02, 0.91, 1.87], [9.03, 8.34, 6.52], [9.2, 4.88, 10.17], [7.45, 8.1, 1.73], [9.82, 7.91, 9.62], [5.07, 8.36, 3.74], [2.96, 4.53, 7.57], [4.85, 9.9, 0.34], [6.98, 6.71, 10.11], [8.04, 2.87, 8.5], [5.99, 4.76, 8.2], [0.53, 3.25, 9.21], [1.47, 2.5, 0.72], [5.01, 0.31, 4.5], [4.28, 7.38, 9.97]], "Ba": [[10.72, 10.49, 0.29], [1.73, 1.99, 4.91], [2.22, 8.66, 1.74], [0.76, 9.66, 7.87], [1.4, 5.92, 10.89], [10.71, 5.39, 6.73], [7.76, 2.1, 4.9], [5.36, 9.87, 7.66], [10.29, 7.47, 3.22], [3.46, 5.45, 4.06]], "O": [[6.5, 3.13, 7.69], [6.44, 0.43, 3.54], [5.89, 4.79, 1.44], [5.82, 7.64, 9.2], [4.1, 10.5, 1.79], [10.86, 4.22, 10.29], [1.07, 6.02, 2.33], [8.0, 2.28, 10.18], [3.3, 5.95, 6.6], [0.88, 4.54, 4.58], [8.02, 9.61, 7.22], [9.92, 7.73, 7.88], [3.93, 8.55, 11.17], [8.73, 6.63, 10.15], [3.84, 1.27, 3.59], [11.28, 2.18, 8.0], [6.53, 7.24, 0.43], [4.67, 7.08, 2.29], [7.25, 4.85, 4.44], [1.05, 7.25, 6.96], [2.54, 1.1, 0.92], [8.37, 7.01, 5.59], [5.29, 1.84, 0.9], [5.38, 0.99, 6.1], [4.67, 11.03, 10.35], [1.07, 3.34, 2.27], [6.44, 5.74, 6.87], [8.06, 6.68, 2.47], [1.59, 2.33, 10.21], [8.28, 0.63, 0.71], [3.03, 3.7, 0.39], [8.79, 1.92, 7.23], [8.93, 9.44, 9.78], [10.14, 4.81, 2.97], [4.31, 4.32, 8.67], [11.08, 1.81, 0.64], [2.93, 7.17, 8.89], [6.47, 9.04, 2.86], [5.77, 7.11, 4.8], [1.4, 4.5, 8.33], [10.78, 0.8, 5.86], [6.53, 5.03, 9.86], [3.29, 0.68, 8.11], [9.24, 11.35, 3.56], [4.34, 5.99, 11.15], [7.23, 11.32, 8.98], [3.22, 8.12, 4.02], [5.07, 2.11, 9.74], [11.27, 7.97, 10.54], [3.34, 3.19, 6.48], [1.54, 10.6, 10.1], [0.17, 9.78, 2.74], [9.91, 11.23, 8.24], [8.39, 2.73, 2.43], [3.17, 8.71, 6.8], [6.53, 10.31, 0.49], [1.6, 10.49, 5.17], [10.2, 9.06, 5.41], [8.67, 4.44, 0.44], [4.64, 9.97, 4.85], [8.9, 4.37, 8.52], [8.81, 9.16, 1.66]], "Si": [[10.22, 1.21, 7.32], [5.32, 6.28, 1.08], [6.95, 6.18, 5.4], [2.6, 7.24, 7.28], [0.43, 4.65, 3.0], [8.49, 10.41, 8.57]], "Zr": [[8.06, 4.72, 2.44], [10.91, 10.57, 4.41], [2.82, 0.62, 10.1], [9.23, 2.43, 0.63], [4.63, 2.1, 7.61], [4.81, 3.67, 11.1], [6.51, 0.77, 10.79], [7.7, 10.82, 2.34]]}}, "density": {"method": "The volume that VASP's r²SCAN+rVV10 gave after the learned potential's quench.", "known_error": "It was 4% from the measured density (root mean square) in 45 oxide glasses and dense films.", "g_per_cm3": 4.18}, "thermal_conductivity": {"method": "Calculated by the harmonic theory of Allen and Feldman, in r²SCAN+rVV10 without spin, by our plane-wave PAW DFT code. That relaxed the cell's atoms again at its volume, to 0.003 eV/Å, and found its force constants by perturbation theory, at 500 eV and Γ. They were interpolated to 4×4×4 wavevectors, with the long-ranged forces of the Born charges. A mode's diffusivity sums its couplings to the others by the heat flux, and we gave that sum's delta function a Gaussian's standard deviation of 1.2 meV, which is four spacings of the lower half of the modes. The modes have Bose–Einstein statistics, and the structure is frozen at every temperature. Anharmonicity, the long free paths of sound waves, any electrons' heat and a film's interfaces are left out.", "known_error": "It usually reads low, and it failed its check on films. For about 55 bulk oxide glasses at room temperature, it gave a median 0.8 of the measured value, and 0.65 to 1.1 for eight in ten. About a quarter of those were measured as diffusivities, which we multiplied by our own heat capacities. For 19 oxide and nitride films the median was 0.8 too, but that range was 0.5 to 1.6, and it predicted the changes between one laboratory's films no better than assuming none. In–Zn and In–Ga–Zn oxides read 0.45 to 0.75, and no oxide of Hf or Zr could be checked. Other temperatures are nearly unchecked, and the cold values can be much lower still, as Si₃N₄'s was at 100 K.", "at_300_k_w_per_m_k": 0.706, "along_x_y_and_z_at_300_k_w_per_m_k": [0.711, 0.717, 0.692], "by_temperature_w_per_m_k": {"100 K": 0.357, "150 K": 0.493, "200 K": 0.589, "250 K": 0.657, "300 K": 0.706, "400 K": 0.769, "500 K": 0.805, "600 K": 0.828}}, "dielectric_response": {"method": "Perturbation theory in r²SCAN+rVV10 by our DFT code, on a shifted 2×2×2 mesh, with the ions' part from the harmonic modes at Γ. One soft mode can dominate that part in a cell.", "known_error": "These weren't themselves checked against measurements. In 356 oxide cells both constants were a median 2% above those of a method in VASP, whose static constant erred by about 25% against measured oxides. That one was 1.6 to 1.8 times too high for five of nine films with much La or Zr, and only 0.4 to 0.6 of the four highest measured constants, those of Nb₂O₅, SrTa₂O₆, LaLuO₃ and a bismuth borate.", "electronic_dielectric_constant": 3.14, "static_dielectric_constant": 11.3, "mean_born_charges_e": {"Al": 2.74, "Ba": 2.69, "O": -2.03, "Si": 3.19, "Zr": 4.47}}, "run_times": ["r²SCAN+rVV10 relaxation, perturbation theory with a field and Allen–Feldman sums in our DFT code (102 atoms): 477 s on 16 vCPUs (AMD EPYC)."]}